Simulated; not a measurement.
{"series": "Capture at the levels of N_O in cuprite Cu₂O", "what_changes": "the charge", "about": "These values are gathered from the members' own records, and the series may have further members that aren't given here. A pair of members is compared in the methods that have both. The methods disagree on it if two put it in opposite orders, each by more than any stated margin, and it's otherwise too close to tell if one is within that margin. Signs are counted likewise. A percentage is null where the mean size is within the margin. Agreement between methods doesn't show that they're right.", "quantities": [{"quantity": "the level above the valence band, in eV", "methods_and_checks": ["DFT, in supercells of 120 to 224 sites, with the screened hybrid HSE06, r²SCAN with 1/ε∞ of exact exchange (DD-r²SCAN), the middle-range hybrid HISS and plain r²SCAN. Each has its own band edges and its own curves, along the line between the two charges' minima. A small v is a vacancy. HSE06's levels passed their lab check, missing 55 measured ones, mostly in Si, Ge and GaN, by 0.13 eV on average (10% of the gap), while HISS's and r²SCAN's failed it. HSE06's differences within a host missed by 0.14 eV, nearly their own mean size, its only three in oxides were about 0.4 eV too shallow, and no gate oxide or silicon nitride was checked."], "members": [{"member": "(+1/0)", "HSE06": 0.01, "DD-r²SCAN": 0.13, "HISS": 0.06}, {"member": "(0/-1)", "HSE06": 0.65, "DD-r²SCAN": 0.74, "HISS": 0.89, "r²SCAN": 0.28}], "agreement": {"margin": 0.03, "all methods": {"on_each_member's_sign": {"disagree": 0}, "on_each_pair's_order": {"disagree": 0}}, "DD-r²SCAN against HSE06": {"on_each_member's_sign": {"disagree": 0}, "on_each_pair's_order": {"disagree": 0}, "mean_difference": 0.105, "mean_absolute_difference_as_percent_of_the_mean_size": 31.8, "mean_absolute_difference_in_changes_between_members_as_percent_of_their_mean_size": 4.7}, "HISS against HSE06": {"on_each_member's_sign": {"disagree": 0}, "on_each_pair's_order": {"disagree": 0}, "mean_difference": 0.145, "mean_absolute_difference_as_percent_of_the_mean_size": 43.9, "mean_absolute_difference_in_changes_between_members_as_percent_of_their_mean_size": 29.7}}}, {"quantity": "the mean of the two charges' relaxation energies, in eV", "methods_and_checks": ["DFT, in supercells of 120 to 224 sites, with the screened hybrid HSE06, r²SCAN with 1/ε∞ of exact exchange (DD-r²SCAN), the middle-range hybrid HISS and plain r²SCAN. Each has its own band edges and its own curves, along the line between the two charges' minima. A small v is a vacancy. These missed their lab check: 20 in HSE06, mostly in GaN, were too large by 0.17 eV on average (53% of their mean), as an offset and not a factor, though changes within a host were good to 28%."], "members": [{"member": "(+1/0)", "HSE06": 0.07, "DD-r²SCAN": 0.07, "HISS": 0.12}, {"member": "(0/-1)", "HSE06": 0.08, "DD-r²SCAN": 0.07, "HISS": 0.12, "r²SCAN": 0.05}], "agreement": {"margin": 0.03, "all methods": {"on_each_member's_sign": {"agree": 2, "disagree": 0}, "on_each_pair's_order": {"agree": 0, "disagree": 0}}, "DD-r²SCAN against HSE06": {"on_each_member's_sign": {"agree": 2, "disagree": 0}, "on_each_pair's_order": {"agree": 0, "disagree": 0}, "mean_difference": -0.005, "mean_absolute_difference_as_percent_of_the_mean_size": 6.7, "mean_absolute_difference_in_changes_between_members_as_percent_of_their_mean_size": null}, "HISS against HSE06": {"on_each_member's_sign": {"agree": 2, "disagree": 0}, "on_each_pair's_order": {"agree": 0, "disagree": 0}, "mean_difference": 0.045, "mean_absolute_difference_as_percent_of_the_mean_size": 60.0, "mean_absolute_difference_in_changes_between_members_as_percent_of_their_mean_size": null}}}, {"quantity": "the classical barrier to capturing a hole, in eV, where the level is in the gap and the curves give one under 2.5", "methods_and_checks": ["DFT, in supercells of 120 to 224 sites, with the screened hybrid HSE06, r²SCAN with 1/ε∞ of exact exchange (DD-r²SCAN), the middle-range hybrid HISS and plain r²SCAN. Each has its own band edges and its own curves, along the line between the two charges' minima. A small v is a vacancy. These missed their lab check: half of 16 in HSE06 were 0.12 to 2.3 eV where the measured activation energy is under 0.09, so a high one doesn't show that the real capture is slow."], "members": [{"member": "(+1/0)", "note": "DD-r²SCAN's rests on an extended curve.", "HSE06": 0.01, "DD-r²SCAN": 0.01, "HISS": 0.01}, {"member": "(0/-1)", "note": "HSE06's, DD-r²SCAN's, HISS's and r²SCAN's rest on an extended curve."}]}]}